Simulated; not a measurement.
{"formula": "Sr2PdCu3Ga4", "space_group": "P-4m2", "property": "relaxed structure and formation energy", "method": {"name": "r²SCAN", "program": "dft", "known_error": "On alloys and other crystals with few anions or none in our tests, it missed measured formation enthalpies by 0.05 eV per atom and volumes by 1.5% on average. Its competing phases and elements may have used any of our builds. Put on one zero, their energies agreed within 0.13 meV per atom in nine of ten, but about one magnetic run in fifty ended in another state."}, "notes": ["A learned potential took the relaxation's first steps, and DFT finished it. No distortion of lower symmetry was looked for, except any that an order of spins or orbitals brings, so the crystal may be unstable against one.", "The hull is built from a list of measured and predicted phases of these elements, in the same method. Most of those were relaxed by a learned potential and then loosely by DFT, which in a few left the potential's cell as it was.", "In our tests the cohesive energies of 22 transition metals missed by 0.4 eV per atom on average, and a compound carries its elements' errors in proportion.", "The states at the Fermi level are averaged over about 0.1 eV.", "A label such as Cu1 counts that element's sites, in the structure's order.", "The formation energy is relative to fcc Sr (ferromagnetic in r²SCAN, unlike the real metal; the moments lower that metal by about 8 meV per Sr atom), fcc Pd (ferromagnetic in r²SCAN, unlike the real metal; the moments lower that metal by about 10 meV per Pd atom), fcc Cu and α-Ga.", "Our list of phases has no other structure of this formula, so none was compared."], "structure": {"cell": {"a": 4.287, "c": 10.358}, "sites": [["Sr", "2g", 0, 0.5, 0.2513], ["Pd", "1a", 0, 0, 0], ["Cu", "1b", 0.5, 0.5, 0], ["Cu", "2g", 0, 0.5, 0.6285], ["Ga", "1c", 0.5, 0.5, 0.5], ["Ga", "1d", 0, 0, 0.5], ["Ga", "2g", 0, 0.5, 0.8756]], "relaxed_in": "r²SCAN", "before_relaxation": {"source": "a calculated one from the Alexandria database", "space_group": "P-4m2", "cell": {"a": 4.306, "c": 10.6}, "sites": [["Sr", "2g", 0, 0.5, 0.2522], ["Pd", "1a", 0, 0, 0], ["Cu", "1b", 0.5, 0.5, 0], ["Cu", "2g", 0, 0.5, 0.6305], ["Ga", "1c", 0.5, 0.5, 0.5], ["Ga", "1d", 0, 0, 0.5], ["Ga", "2g", 0, 0.5, 0.8726]]}}, "values": {"formation_energy_eV_per_atom": -0.412, "energy_above_hull_meV_per_atom": 51, "cohesive_energy_eV_per_atom": 3.49, "band_gap_eV": 0.0, "states_at_fermi_level_per_eV_per_atom": 0.49, "unenhanced_sommerfeld_coefficient_mJ_per_K2_per_mol_of_atoms": 1.15, "density_g_per_cm3": 6.55, "volume_Å3_per_atom": 19.04, "magnetic_order": "none", "dimensions_of_bonding": 3, "is_polar": false, "nearest_neighbours_Å": {"Cu–Ga": 2.5, "Pd–Ga": 2.5, "Sr–Cu": 3.28}, "neighbours": {"Sr": "6 Cu (4 at 3.28 and 2 at 3.37 Å), 8 Ga (4 at 3.30 and 4 at 3.35 Å) and 2 Pd at 3.37 Å", "Pd": "4 Ga at 2.50 Å, 4 Cu at 3.03 Å and 4 Sr at 3.37 Å [distorted cuboctahedron]", "Cu1": "4 Ga at 2.50 Å, 4 Pd at 3.03 Å and 4 Sr at 3.37 Å [distorted cuboctahedron]", "Cu2": "5 Ga (4 at 2.52 and 1 at 2.56 Å) and 4 Sr at 3.28 Å", "Ga1 and Ga2": "4 Cu at 2.52 Å, 4 Ga at 3.03 Å and 4 Sr at 3.35 Å [distorted cuboctahedron]", "Ga3": "2 Pd at 2.50 Å, 3 Cu (2 at 2.50 and 1 at 2.56 Å) and 4 Sr at 3.30 Å"}, "lowest_mixture_of_other_formulas": [{"formula": "SrGa2", "space_group": "P6/mmm", "share_of_atoms": 0.5, "formation_energy_eV_per_atom": -0.602, "structure_is_from": "the Materials Project"}, {"formula": "Cu", "share_of_atoms": 0.3}, {"formula": "SrPd3Ga2", "space_group": "P6/mmm", "share_of_atoms": 0.2, "formation_energy_eV_per_atom": -0.812, "structure_is_from": "OQMD"}], "energy_above_that_mixture_meV_per_atom": 51}, "notes_on_the_results": {"notes": ["No lower state came from starting with parallel spins."]}, "run_times": {"relaxation_and_ground_state": ["The learned potential PET-MAD, first guess at the structure, which DFT may not use (10 atoms): 14 s on 4 vCPUs (AMD EPYC).", "r²SCAN single point, 5 runs (10 atoms): from 14 s (192 k-points, light settings) to 29 s (486 k-points) on 4 vCPUs (AMD EPYC), summing to 1.9 min.", "r²SCAN relaxation (10 atoms, 196 k-points, 6 steps): 36 s on 4 vCPUs (AMD EPYC).", "r²SCAN single point with band energies (10 atoms, 256 k-points, bands at 126 k-points): 16 s on 16 vCPUs (AMD EPYC).", "Together these used 15 vCPU-minutes."]}}